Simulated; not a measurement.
{"formula": "Ca2AuBi", "space_group": "P4/mmm", "property": "Mössbauer parameters", "of": {"nucleus": "197Au"}, "method": {"name": "r²SCAN+rVV10", "program": "dft", "known_error": "Those of linear gold(I) were 11 to 38% too small, and those of square-planar gold(III) up to 1.9 mm/s off, most of all where the measured one is near zero."}, "notes": ["Spin–orbit coupling is left out, which can move the gradients at and beside Au and Bi. In our tests it moved some heavy elements' by next to nothing, and Bi's in Bi₂Se₃ by over half.", "The line was fitted to shifts from −1.47 to +2.45 mm/s, so one outside that range may be further off."], "values": {"sites": {"Au": {"isomer_shift_mm_per_s": null, "quadrupole_splitting_mm_per_s": 1.82, "Vzz_1e21_V_per_m2": 17.1, "asymmetry": 0, "Vzz_axis": "along c"}}}, "structure": {"cell": {"a": 3.703, "c": 7.694}, "sites": [["Ca", "2g", 0, 0, 0.2262], ["Au", "1c", 0.5, 0.5, 0], ["Bi", "1d", 0.5, 0.5, 0.5]], "relaxed_in": "r²SCAN+rVV10", "starting_structure": "a calculated one from the Open Quantum Materials Database"}, "ground_state": {"method": "r²SCAN+rVV10", "program": "dft", "energy_above_hull_meV_per_atom": 123, "magnetic_order": "none"}, "notes_on_the_results": {"notes": ["The parameters are for atoms at rest. Velocities are for the γ ray of 77.3 keV. The splitting has the sign of eQVzz, for the ground level's tabulated quadrupole moment Q of +547 mb (Stone, IAEA, INDC(NDS)-0833, 2021).", "At Au the isomer shift comes out as +6.57 mm/s.", "By Löwdin's projections in the DFT code, Au's d orbitals hold 9.71 electrons, and dxy + dx²−y² − (dxz + dyz)/2 − dz² is −0.02, with z along the axis of Vzz. These counts move charge from anions to cations, so they compare only between sites with like neighbours, and to about 0.03 electron. A positive imbalance makes Vzz more positive, but uneven p orbitals, which aren't counted, often outweigh it.", "The isomer shift is against a source in Pt, from the density at the nucleus by a straight line that is fitted to the measured shifts of 12 sites. It misses those by nearly a fifth of their range, so the shift isn't given as a value.", "The remaining notes are on the crystal's structure and ground state.", "Another structure of this formula, one from our own calculations in space group P2_1/m, lies 113 meV per atom below the crystal."]}, "run_times": {"this_property": ["r²SCAN+rVV10 single point with electric field gradients (4 atoms, 9,680 k-points): 60 s on 4 vCPUs (Intel Xeon).", "r²SCAN+rVV10 single point with electric field gradients on a coarser k-mesh as a check (4 atoms, 3,584 k-points): 44 s on 4 vCPUs (Intel Xeon).", "r²SCAN+rVV10 single point (4 atoms, 1,944 k-points): 28 s on 4 vCPUs (Intel Xeon).", "Together these used 8.8 vCPU-minutes."]}}